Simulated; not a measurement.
{"formula": "BaSr2Ca9", "space_group": "P4/mmm", "property": "Bader charges", "method": {"name": "r²SCAN, with Bader's analysis of the density", "program": "our DFT code", "known_error": "In our tests on over 100 crystals, our DFT code's and VASP's mean charges of an element differed by 0.01 e in the median, and by about 0.3 e at most, in perchlorates, where our DFT code's match a calculation with all the electrons."}, "notes": ["Sites are numbered by element in the order of the structure's list, and are given only where an element's atoms differ by 0.05 e or more.", "A Bader charge is not an oxidation state: in a salt it's usually smaller, and in an alloy it also counts how the atoms share the space.", "Our own script averages the atoms' charges, and gives any maximum of the density on a bond between two like atoms of a non-metal or metalloid to those atoms.", "Electrons between the atoms, as in an electride, count as an atom's unless the density has a maximum there."], "caution": "The crystal's structure or ground state is in some doubt; see the notes after the results.", "structure": {"cell": {"a": 5.723, "c": 17.263}, "sites": [["Ba", "1a", 0, 0, 0], ["Sr", "2g", 0, 0, 0.3355], ["Ca", "1c", 0.5, 0.5, 0], ["Ca", "2e", 0, 0.5, 0.5], ["Ca", "2h", 0.5, 0.5, 0.3358], ["Ca", "4i", 0, 0.5, 0.1711]], "relaxed_in": "r²SCAN", "starting_structure": "a calculated one from the Alexandria database"}, "values": {"mean_charges_e": {"Ba": 0.62, "Sr": 0.88, "Ca": -0.26}, "charges_of_unlike_sites_e": {"Ca1": -0.12, "Ca2": -0.33, "Ca3": -0.37, "Ca4": -0.21}, "mean_basin_volumes_Å3": {"Ba": 42.8, "Sr": 32.4, "Ca": 50.9}}, "ground_state": {"method": "r²SCAN", "program": "our DFT code", "energy_above_hull_meV_per_atom": 28, "magnetic_order": "ferromagnetic", "kind_of_order_is_decided_in_this_method": false}, "notes_on_the_results": {"notes": ["The remaining notes are on the crystal's structure and ground state.", "DFT often gives a metal weak moments that the real one lacks, so this one's may not be real."]}, "run_times": {"this_property": ["Our DFT code, r²SCAN single point with Bader charges (12 atoms, 144 k-points, spin-polarised): 45 s on 16 vCPUs (AMD EPYC)."]}}